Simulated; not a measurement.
{"formula": "Ba2CaB6O12", "space_group": "R-3", "property": "Seebeck coefficient against doping and temperature", "of": {"carriers": "electrons"}, "method": {"name": "Boltzmann equation at a constant relaxation time, on r²SCAN's bands with spin–orbit coupling", "program": "The DFT code and BoltzTraP2 26.3.1"}, "notes": ["BoltzTraP2 interpolated the bands from 135 k-points that symmetry leaves distinct, and misses further points near the edges by about 1 meV.", "Each mass is that of one parabolic band with as many electrons and the same conductivity or Seebeck coefficient.", "The values without an axis are for grains of all orientations side by side.", "While one sign of carrier conducts, the coefficient depends on how the relaxation time changes with energy, and not on its length. The second set of values has scattering in proportion to the density of states, which in doped crystals missed measurements by more, nearly always falling short, and sometimes had the wrong sign.", "The highest power factor is sought among the dopings of 10¹⁷ to 10²¹ per cm³ that give the coefficient the carriers' own sign, and leave the Fermi level within 0.5 eV of the gap.", "Doping only moves the Fermi level in the static crystal's bands, which is crude at 10²¹ per cm³. Phonon drag and polarons are left out, and whether the crystal can be so doped or so heated isn't calculated.", "The remaining notes are on the crystal's structure and ground state.", "The gap in r²SCAN is typically 20 to 30% too narrow, by our tests."], "caution": "Some of these results are doubtful; see the notes after them.", "values": {"net_doping_per_cm3": [1e+18, 1e+19, 1e+20, 1e+21], "seebeck_coefficient_microvolt_per_K": {"300 K": [-423, -230, -78, null], "600 K": [-513, -317, -139, null], "900 K": [-566, -369, -182, -46]}, "seebeck_coefficient_with_scattering_by_density_of_states_microvolt_per_K": {"300 K": [-372, -185, -50, null], "600 K": [-462, -267, -96, null], "900 K": [-512, -316, -132, 7]}, "seebeck_coefficient_by_axis_microvolt_per_K": {"a": {"300 K": [-422, -230, -78, null], "600 K": [-512, -316, -138, null], "900 K": [-565, -368, -181, -40]}, "c": {"300 K": [-423, -231, -79, null], "600 K": [-514, -318, -140, null], "900 K": [-568, -371, -184, -52]}}, "conductivity_over_relaxation_time_1e18_per_ohm_m_s": {"300 K": [0.049, 0.49, 4.6, null], "600 K": [0.047, 0.47, 4.5, null], "900 K": [0.044, 0.44, 4.3, 29]}, "conductivity_over_relaxation_time_by_axis_1e18_per_ohm_m_s": {"a": {"300 K": [0.04, 0.4, 3.7, null], "600 K": [0.038, 0.38, 3.6, null], "900 K": [0.036, 0.36, 3.4, 22]}, "c": {"300 K": [0.068, 0.67, 6.5, null], "600 K": [0.065, 0.65, 6.3, null], "900 K": [0.062, 0.62, 6.0, 42]}}, "fermi_level_above_the_conduction_band_bottom_eV": {"300 K": [-0.06, 0.0, 0.13, null], "600 K": [-0.18, -0.06, 0.11, null], "900 K": [-0.32, -0.14, 0.08, 0.49]}, "conductivity_mass_in_electron_masses": {"300 K": [0.57, 0.58, 0.61, null], "600 K": [0.6, 0.6, 0.63, null], "900 K": [0.63, 0.64, 0.66, 0.98]}, "seebeck_mass_in_electron_masses": {"300 K": [0.58, 0.58, 0.59, null], "600 K": [0.58, 0.58, 0.59, null], "900 K": [0.59, 0.59, 0.59, 0.51]}, "highest_power_factor_over_relaxation_time_1e10_W_per_m_K2_s": {"300 K": 3.2, "600 K": 8.7, "900 K": 15}, "doping_at_that_power_factor_per_cm3": {"300 K": 4e+19, "600 K": 1e+20, "900 K": 2e+20}, "seebeck_coefficient_at_that_power_factor_microvolt_per_K": {"300 K": -130, "600 K": -136, "900 K": -147}, "gap_of_these_bands_eV": 5.71}, "structure": {"cell": {"a": 7.174, "c": 17.61}, "sites": [["Ba", "6c", 0, 0, 0.2084], ["Ca", "3a", 0, 0, 0], ["B", "18f", 0.0462, 0.218, 0.5839], ["O", "18f", 0.0009, 0.25, 0.9131], ["O", "18f", 0.0442, 0.2104, 0.4142]], "relaxed_in": "r²SCAN", "starting_structure": "a measured one from the Crystallography Open Database"}, "ground_state": {"method": "r²SCAN", "program": "dft", "energy_above_hull_meV_per_atom": 0, "magnetic_order": "none"}, "notes_on_the_results": {"notes": ["The bands have a gap of 5.71 eV, against a gap of 5.71 eV without spin–orbit coupling.", "Within 0.3 eV of their bottom, the conduction bands have minima at Γ (one valley).", "A null Seebeck coefficient at one doping is where the Fermi level would lie over 0.5 eV beyond the gap, which wasn't calculated."], "on_the_method": {"known_error": "In our only tests with gaps over 1 eV in r²SCAN, on three oxides and TiCoSb, whose gaps reach 2.2 eV, it fell short of all 14 measured coefficients, typically by a third."}}, "run_times": {"this_property": ["r²SCAN+SOC single point with band energies, 3 runs (21 atoms, 50 k-points): from 15 s (bands at 30 k-points) to 50 s (bands at 117 k-points) on 16 vCPUs (AMD EPYC), summing to 85 s.", "BoltzTraP2, band interpolation and Boltzmann transport (21 atoms, 13 bands, 135 irreducible k-points): 7 s on 4 vCPUs (Intel Xeon).", "BoltzTraP2, band interpolation and search for valleys (21 atoms, 13 bands, 135 irreducible k-points): 2 s on 4 vCPUs (Intel Xeon).", "Together these used 23 vCPU-minutes."]}}